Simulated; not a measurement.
{"formula": "Sb4SiTe7", "space_group": "P-3m1", "property": "phonon spectrum", "method": {"name": "harmonic phonons by finite displacements in r²SCAN+rVV10", "program": "Our DFT code for the forces and phonopy 4.13 for the interpolation, with our own scripts for the force constants and sums", "known_error": "In our tests of r²SCAN, 11 of 136 crystals with a measured structure had an imaginary mode, and in 7 crystals whose lowest mode was at 20i to 73i cm⁻¹, VASP's lay within 9 cm⁻¹ of it."}, "notes": ["The force constants are from frozen waves at 4 distinct wavevectors, on a superlattice that is at least 8 Å across.", "The zone's boundary is listed only where a wave doubles the cell.", "The dispersion's lines are in the reciprocal axes of the conventional cell, and run from Γ up to the wave that doubles the primitive cell. A point with * is interpolated, which is least sure for the lowest branches, and can make a real mode imaginary. On a superlattice under 10 Å across, a low mode with * can be off by half or more, as one was in our test of HfVGe. Without the LO–TO splitting, its longitudinal modes may be too low at ζ = 0, and any interpolated point is less sure.", "A negative frequency is an imaginary one.", "The values leave out spin–orbit coupling.", "The remaining notes are on the crystal's structure and ground state.", "Without spin–orbit coupling, a narrow gap in r²SCAN+rVV10 of a compound of Sb, Te, Hg or Tl can be too wide as well as too narrow.", "With spin–orbit coupling a gap in r²SCAN+rVV10 is usually too narrow, so it needn't be nearer the real one than the gap without."], "caution": "Some of these results are doubtful; see the notes after them.", "values": {"has_imaginary_modes": true, "most_imaginary_frequency_cm-1": -18, "most_imaginary_at": "Γ", "highest_frequency_cm-1": 234, "optical_frequencies_at_gamma_cm-1": [-18, -18, 24, 24, 25, 34, 34, 47, 47, 50, 68, 74, 74, 82, 82, 90, 103, 103, 104, 104, 107, 107, 114, 114, 115, 118, 138, 138, 155, 169, 174, 176, 232], "frequencies_at_zone_boundary_cm-1": {"A": [-10, -10, 12, 12, 16, 17, 28, 28, 35, 35, 47, 47, 51, 67, 75, 75, 77, 77, 93, 103, 103, 105, 105, 107, 107, 114, 114, 118, 118, 138, 138, 167, 168, 174, 176, 234], "M": [26, 32, 35, 49, 52, 55, 62, 64, 64, 66, 67, 71, 77, 80, 82, 86, 88, 90, 90, 95, 102, 102, 103, 104, 105, 106, 110, 111, 113, 124, 124, 126, 136, 148, 158, 213], "L": [26, 32, 35, 49, 52, 55, 60, 62, 66, 67, 68, 72, 75, 79, 82, 88, 89, 89, 90, 95, 102, 102, 102, 104, 105, 106, 110, 111, 113, 124, 124, 126, 135, 148, 158, 213]}, "dispersion_cm-1": {"(ζ, 0, 0)": {"ζ = 0": [-18, -18, 0, 0, 0, 24, 24, 25, 34, 34, 47, 47, 50, 68, 74, 74, 82, 82, 90, 103, 103, 104, 104, 107, 107, 114, 114, 115, 118, 138, 138, 155, 169, 174, 176, 232], "ζ = 1/4*": [33, 37, 42, 45, 48, 49, 49, 53, 65, 67, 70, 74, 76, 79, 87, 87, 93, 93, 94, 96, 96, 100, 102, 103, 104, 109, 113, 113, 115, 124, 142, 148, 150, 151, 155, 193], "ζ = 1/2": [26, 32, 35, 49, 52, 55, 62, 64, 64, 66, 67, 71, 77, 80, 82, 86, 88, 90, 90, 95, 102, 102, 103, 104, 105, 106, 110, 111, 113, 124, 124, 126, 136, 148, 158, 213]}, "(ζ, ζ, 0)": {"ζ = 0": [-18, -18, 0, 0, 0, 24, 24, 25, 34, 34, 47, 47, 50, 68, 74, 74, 82, 82, 90, 103, 103, 104, 104, 107, 107, 114, 114, 115, 118, 138, 138, 155, 169, 174, 176, 232], "ζ = 1/3*": [47, 47, 48, 48, 62, 62, 66, 66, 82, 85, 85, 88, 88, 91, 92, 92, 94, 94, 94, 97, 97, 99, 99, 102, 103, 103, 113, 113, 113, 114, 129, 130, 130, 133, 158, 158], "ζ = 1/2": [26, 32, 35, 49, 52, 55, 62, 64, 64, 66, 67, 71, 77, 80, 82, 86, 88, 90, 90, 95, 102, 102, 103, 104, 105, 106, 110, 111, 113, 124, 124, 126, 136, 148, 158, 213]}, "(0, 0, ζ)": {"ζ = 0": [-18, -18, 0, 0, 0, 24, 24, 25, 34, 34, 47, 47, 50, 68, 74, 74, 82, 82, 90, 103, 103, 104, 104, 107, 107, 114, 114, 115, 118, 138, 138, 155, 169, 174, 176, 232], "ζ = 1/4*": [-13, -13, 8, 8, 9, 22, 25, 25, 35, 35, 47, 47, 50, 67, 74, 74, 80, 80, 92, 103, 103, 105, 105, 107, 107, 114, 114, 116, 118, 138, 138, 160, 170, 174, 176, 233], "ζ = 1/2": [-10, -10, 12, 12, 16, 17, 28, 28, 35, 35, 47, 47, 51, 67, 75, 75, 77, 77, 93, 103, 103, 105, 105, 107, 107, 114, 114, 118, 118, 138, 138, 167, 168, 174, 176, 234]}}, "density_of_states": {"bin_width_cm-1": 20, "percent_of_modes": [0, 5, 14, 15, 25, 21, 8, 7, 2, 1, 1, 0], "percent_imaginary": "<0.1"}, "mean_frequency_cm-1": null, "zero_point_energy_meV_per_atom": null, "vibrational_entropy_J_per_K_mol_atoms": null, "isochoric_heat_capacity_J_per_K_mol_atoms": null}, "structure": {"cell": {"a": 4.247, "c": 24.018}, "sites": [["Sb", "2d", "1/3", "2/3", 0.1505], ["Sb", "2d", "1/3", "2/3", 0.417], ["Si", "1a", 0, 0, 0], ["Te", "1b", 0, 0, 0.5], ["Te", "2c", 0, 0, 0.222], ["Te", "2d", "1/3", "2/3", 0.6544], ["Te", "2d", "1/3", "2/3", 0.9339]], "relaxed_in": "r²SCAN+rVV10", "starting_structure": "a calculated one from the Alexandria database"}, "ground_state": {"method": "r²SCAN+rVV10", "program": "our DFT code", "energy_above_hull_meV_per_atom": 62, "magnetic_order": "none"}, "notes_on_the_results": {"notes": ["No Born charges could be had, so the LO–TO splitting is left out near Γ, and the top of each band of modes may be too low. So may the highest frequency, and any gap between the bands may be too wide or not be real.", "There are imaginary modes at 2 of the 4 wavevectors that were calculated. The lowest calculated mode is 18i cm⁻¹ at Γ. It has 57% of its kinetic energy on Sb, 22% on Si and 21% on Te, and moves the atoms mostly perpendicular to c. Si moves furthest. So the crystal would probably distort at 0 K, unless zero-point motion prevents it. Heat can make such a structure stable, which harmonic phonons can't show.", "The sums over the modes don't count as values, since they need every mode to be real. With every imaginary mode taken as a real one of the same size, the sums over the zone give a mean frequency of 93 cm⁻¹, a zero-point energy of 17.3 meV per atom, and at 298 K an entropy of 47.2 and a heat capacity of 24.5 J/(K·mol of atoms)."]}, "run_times": {"this_property": ["Our DFT code, r²SCAN+rVV10 single point, 47 runs: from 7 s (12 atoms, 200 k-points) to 88 s (24 atoms, 100 k-points) on 16 vCPUs (AMD EPYC), summing to 47 min.", "phonopy, phonon spectrum and thermal properties from given force constants (12 atoms): 2 s on 4 vCPUs (AMD EPYC).", "phonopy, phonon density of states from given force constants (12 atoms): 2 s on 4 vCPUs (AMD EPYC).", "phonopy, phonon dispersion from given force constants (12 atoms): 2 s on 4 vCPUs (AMD EPYC).", "Together these used 12 vCPU-hours."]}}